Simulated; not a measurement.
{"formula": "NaP5", "space_group": "Pnma", "property": "spin–orbit splittings at the band edges", "method": {"name": "r²SCAN with spin–orbit coupling", "program": "dft", "known_error": "In our tests on 11 semiconductors with no atom heavier than tellurium, r²SCAN's split-off energies were typically 5% under the measured ones (in Carrier and Wei, arXiv:cond-mat/0403409), while its gaps are usually too narrow, and its spin splittings have had only one test against measurement (Sakano et al., arXiv:1205.3005)."}, "notes": ["The bands, and so the gap, were made self-consistent with spin–orbit coupling, with no atom moved.", "The crystal has an inversion, which with time reversal keeps every level twofold, so no band's spins are split.", "Coordinates of k are in the reciprocal axes of the conventional cell.", "The remaining notes are on the crystal's structure and ground state.", "The measured crystal that matches it was made under high pressure, and may be only metastable at normal pressure.", "The gap in r²SCAN is typically 20 to 30% too narrow, by our tests."], "structure": {"cell": {"a": 10.988, "b": 6.54, "c": 7.042}, "sites": [["Na", "4c", 0.0745, 0.25, 0.0948], ["P", "4c", 0.1898, 0.25, 0.479], ["P", "4c", 0.3136, 0.25, 0.9336], ["P", "4c", 0.36, 0.25, 0.6329], ["P", "8d", 0.0827, 0.513, 0.5919]], "relaxed_in": "r²SCAN", "starting_structure": "a measured one from the Crystallography Open Database"}, "values": {"r²SCAN_gap_without_the_coupling_eV": 1.59, "r²SCAN_gap_with_the_coupling_eV": 1.59, "valence_top_at": "near k = (0.25, 0, 0.33)", "conduction_bottom_at": "near k = (0.17, 0, 0.42)", "valence_spin_splitting_meV": 0, "valence_spin_splitting_coefficient_α_eV_Å": 0, "conduction_spin_splitting_meV": 0, "conduction_spin_splitting_coefficient_α_eV_Å": 0}, "ground_state": {"method": "r²SCAN", "program": "dft", "energy_above_hull_meV_per_atom": 10, "magnetic_order": "none"}, "notes_on_the_results": {"notes": ["Without the coupling, neither edge is a threefold level that lies clear of the other bands, so no split-off energy is given."]}, "run_times": {"this_property": ["r²SCAN+SOC single point with band energies (24 atoms, 24 k-points, with a search for the band edges over many further k-points): 23 s on 16 vCPUs (AMD EPYC)."]}}